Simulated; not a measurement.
{"material": "amorphous SiO₂/largely crystalline HfO₂ with an oxide layer of 75% Dy and 25% Ti", "family": "dipole layers between amorphous silica and largely crystalline hafnia", "design": {"dopant": "Dy", "codopant": "Ti", "share": 25}, "added_cations_1e14_per_cm2": {"Dy": 5.44, "Ti": 1.81}, "method": "Learned potentials made this structure. NEP89 quenched the two films, and PET-MAD relaxed them, and then, with every mass set to 25 u, melted the middle of the stack at 5000 K, held it at 3200 K for 4.5 ps, cooled it to 1400 K in 9 ps and then to 100 K, and relaxed it. r²SCAN in our DFT code at 500 eV (PAW, Γ point, dipole correction) then relaxed it for up to 12 steps, towards 0.12 eV/Å. Atoms tagged 0 stayed where the potentials put them, and those tagged 2 moved as one body. The undoped stacks' and crystalline oxides' values were calculated beforehand in our DFT code, with the same PAW files. A threshold shift is the vacuum step of a blank, which is the same stack with a layer of HfO₂, less this stack's. The learned potential is poor for open 4f shells, so it melted Y in place of Dy, and only the DFT relaxation tells the two apart. There Dy is trivalent, with its 4f electrons held in the core, so their levels are left out of the gap.", "check_against_measurements": "This method missed its check: for six elements, differences between mean shifts were 0.32 V off, where 0.25 was allowed and predicting no change gives 0.44. That supports a large change's direction, and not its size. The other quantities are unchecked. Measured with Dy alone, in other stacks: about −0.25 V from a 1 nm cap, of which an unknown share reached the interface (Van Elshocht et al., Journal of Vacuum Science and Technology B 27, 209, 2009). Measured with Ti alone, in other stacks: about +0.25 V for 1 nm of its oxide (Maeng et al., Applied Physics Letters 96, 082905, 2010).", "limits": "There is no silicon channel, gate metal or fixed charge, and the layer was put at the interface by hand. The potentials have no explicit long-range electrostatics. PET-MAD's energies favour large dipoles more than r²SCAN's do, so it probably exaggerates differences between layers. The slab's free faces can set its gap. The melt's height is fixed by an assumed volume for each oxide, which the added thickness mostly repeats.", "note": "This is one small glass. Its step scatters from glass to glass by 0.6 to 1.2 V, depending on the layer, so only the mean of many is a prediction. A state's shares are as our DFT code divides it among the atoms, and another division would give other shares.", "caution": "Some of these results are doubtful; see the notes after them.", "zero_of_the_shifts": "The blank only adds HfO₂ to HfO₂, which should shift nothing, yet its vacuum step lies 0.26 ± 0.05 V from that of the stack with no layer, for an unknown cause. So the zero of these shifts is unsure by about that much, and those from the blank were mostly more negative than the measured ones. This layer's mean shift is negative from the blank and positive from the stack with no layer, so the calculation doesn't show which way it moves a threshold.", "threshold_shift_of_all_cells_V": {"mean": -0.188, "standard_error": 0.069, "cells": 127, "mean_from_the_stack_with_no_layer": 0.077}, "r2SCAN": {"vacuum_step_hafnia_less_silica_eV": -0.397, "slab_gap_eV": 3.351, "highest_filled_state_shares": {"O": 0.95, "Si": 0.0, "Hf": 0.03, "Dy": 0.02, "Ti": 0.0}, "lowest_empty_state_shares": {"O": 0.2, "Si": 0.01, "Hf": 0.01, "Dy": 0.02, "Ti": 0.76}, "threshold_shift_V": -0.705, "largest_force_left_eV_per_angstrom": 0.112, "dopants": {"Dy": {"effective_coordination_number": 5.19, "oxygen_bond_angstrom": 2.265, "share_of_its_oxygens_on_Si": 0.35, "share_of_its_oxygens_on_Hf": 0.48}, "Ti": {"effective_coordination_number": 4.1, "oxygen_bond_angstrom": 1.853, "share_of_its_oxygens_on_Si": 0.44, "share_of_its_oxygens_on_Hf": 0.22}}, "Si_O_Si_bridges": 44, "oxygens_on_one_Si": 8, "O_O_bonds": 0}, "structure_from_the_learned_potentials": {"cell_angstrom": [10.5, 10.5, 29.0], "elements": "O Si O Si O O Si Si O Si O Si O O O O Si O O O O Si Si O O O Si O O O O O Si O O O O Si O O O O Si O O Si Si Si O O O Si O O Si O O O O O O Si Si O O O O O Si Si Si Si O O O O O Hf O Hf O Hf O O O O Hf O O O Hf O O O Hf Hf O O O O O Hf O O O Hf O O O O O Hf Hf Hf Hf Hf Hf O O Hf O O O O Hf Hf O Hf O O Hf O Hf O O O O Hf Hf Hf O O O O Dy O O O O Dy O Dy Ti O Ti Dy O O O Dy Dy O O O O", "tags": "110001111000001110101000011001101010100010010100000011001001111111111100121211121111221212211211111221221222122112122122212212122222111122121211111111111111111111111", "positions_angstrom": [[2.477, 0.652, 9.656], [6.926, 2.56, 11.224], [5.775, 4.204, 5.494], [0.482, 7.724, 6.138], [7.397, 4.171, 7.504], [2.606, 3.79, 9.934], [7.134, 10.253, 11.676], [3.943, 7.47, 11.65], [7.299, 3.619, 12.349], [7.151, 4.893, 6.058], [1.87, 5.605, 8.373], [2.647, 4.184, 8.384], [4.549, 8.046, 6.396], [10.038, 4.964, 7.369], [7.066, 2.687, 9.607], [7.332, 5.442, 10.097], [5.831, 5.993, 9.862], [0.224, 9.252, 5.593], [8.059, 7.73, 9.614], [6.677, 8.81, 7.509], [7.941, 9.282, 12.718], [1.114, 0.074, 6.046], [10.056, 5.0, 5.738], [2.691, 8.866, 8.299], [0.391, 0.531, 7.414], [3.065, 6.089, 11.482], [3.474, 4.564, 11.06], [0.072, 7.45, 7.713], [1.223, 1.496, 5.265], [10.03, 5.917, 9.809], [0.549, 9.975, 13.989], [8.544, 4.627, 5.234], [2.407, 9.497, 9.751], [0.797, 4.043, 5.258], [1.131, 1.76, 11.626], [3.434, 2.932, 5.549], [6.849, 9.868, 10.103], [5.918, 7.465, 7.027], [4.088, 4.281, 7.648], [10.306, 6.548, 5.256], [3.314, 8.708, 10.819], [8.363, 1.619, 7.599], [0.286, 5.98, 8.394], [1.571, 2.788, 14.05], [2.669, 10.062, 6.099], [8.986, 6.054, 13.464], [9.507, 0.617, 8.222], [7.537, 9.067, 8.854], [5.611, 6.534, 8.319], [2.092, 7.518, 6.086], [8.942, 9.605, 8.326], [4.738, 3.371, 6.452], [2.302, 0.889, 15.85], [10.075, 1.243, 9.63], [7.131, 2.637, 7.989], [1.788, 3.089, 7.511], [8.807, 6.59, 11.955], [5.706, 2.26, 7.222], [6.842, 6.506, 6.09], [5.446, 2.023, 14.138], [5.414, 7.167, 10.954], [2.21, 2.322, 12.68], [4.958, 1.31, 12.792], [3.219, 3.577, 12.313], [5.35, 2.082, 11.433], [4.918, 4.731, 10.329], [7.801, 1.205, 11.656], [0.889, 9.616, 10.434], [0.958, 0.789, 10.346], [8.591, 6.417, 10.371], [1.808, 2.898, 5.874], [3.081, 8.616, 6.734], [1.829, 7.803, 19.411], [2.0, 8.973, 23.762], [7.219, 0.046, 18.003], [5.5, 8.971, 23.758], [4.184, 8.124, 18.373], [0.139, 6.675, 19.57], [9.034, 7.907, 20.143], [3.751, 2.574, 23.324], [9.02, 2.565, 19.844], [3.841, 1.445, 19.549], [6.98, 8.148, 18.587], [9.488, 2.379, 14.964], [3.753, 4.043, 21.934], [7.252, 4.042, 21.943], [5.552, 4.041, 18.002], [2.009, 6.53, 23.707], [5.48, 2.745, 19.656], [0.25, 4.046, 21.946], [7.249, 2.569, 23.329], [8.931, 9.793, 15.569], [5.52, 0.242, 20.147], [8.999, 6.529, 23.714], [3.632, 6.609, 19.599], [0.25, 1.374, 19.57], [1.927, 8.734, 16.427], [3.967, 0.09, 18.032], [2.015, 5.375, 20.098], [2.003, 3.722, 23.754], [7.254, 1.317, 21.743], [5.607, 9.283, 17.407], [3.758, 6.571, 21.748], [0.242, 1.32, 21.748], [9.492, 7.363, 14.359], [5.503, 5.16, 22.231], [0.248, 9.292, 21.949], [7.253, 6.57, 21.752], [4.072, 7.927, 13.198], [3.748, 9.291, 21.942], [8.998, 3.72, 23.762], [9.03, 3.901, 18.31], [2.019, 4.056, 18.268], [3.751, 7.822, 23.335], [2.325, 9.352, 18.212], [0.25, 7.825, 23.342], [9.0, 5.161, 22.238], [2.064, 0.108, 20.013], [5.501, 1.277, 23.694], [7.25, 7.822, 23.338], [3.749, 1.316, 21.743], [8.952, 0.106, 20.091], [7.252, 9.289, 21.944], [5.501, 6.527, 23.708], [8.806, 9.228, 18.603], [0.248, 2.573, 23.332], [7.302, 2.82, 17.932], [5.501, 10.405, 22.225], [0.252, 6.572, 21.757], [8.998, 8.973, 23.766], [1.998, 10.409, 22.231], [5.497, 3.719, 23.755], [7.368, 6.585, 19.708], [1.689, 3.974, 16.231], [7.314, 5.389, 18.016], [8.959, 5.296, 20.053], [1.998, 1.281, 23.699], [8.998, 10.409, 22.232], [7.166, 1.469, 19.558], [2.003, 5.162, 22.232], [0.196, 10.273, 18.152], [8.996, 1.278, 23.705], [0.267, 5.101, 18.314], [5.511, 5.708, 20.032], [7.238, 3.458, 14.554], [9.696, 7.544, 17.796], [5.546, 3.894, 16.026], [10.094, 4.897, 13.662], [7.588, 5.721, 14.24], [3.494, 2.674, 15.589], [1.964, 2.585, 19.649], [2.726, 9.598, 14.708], [0.077, 3.824, 15.106], [3.757, 2.769, 17.783], [9.46, 9.207, 14.027], [8.297, 6.645, 16.354], [9.215, 4.564, 16.231], [0.03, 2.452, 17.788], [6.577, 7.95, 16.073], [0.142, 0.785, 16.074], [5.994, 8.506, 14.122], [5.681, 10.314, 12.532], [4.835, 9.681, 15.485], [3.323, 1.077, 12.964], [3.725, 5.26, 18.134]]}, "structure_after_r2SCAN": {"cell_angstrom": [10.5, 10.5, 29.0], "elements": "O Si O Si O O Si Si O Si O Si O O O O Si O O O O Si Si O O O Si O O O O O Si O O O O Si O O O O Si O O Si Si Si O O O Si O O Si O O O O O O Si Si O O O O O Si Si Si Si O O O O O Hf O Hf O Hf O O O O Hf O O O Hf O O O Hf Hf O O O O O Hf O O O Hf O O O O O Hf Hf Hf Hf Hf Hf O O Hf O O O O Hf Hf O Hf O O Hf O Hf O O O O Hf Hf Hf O O O O Dy O O O O Dy O Dy Ti O Ti Dy O O O Dy Dy O O O O", "tags": "110001111000001110101000011001101010100010010100000011001001111111111100121211121111221212211211111221221222122112122122212212122222111122121211111111111111111111111", "positions_angstrom": [[2.476, 0.65, 9.614], [6.934, 2.546, 11.209], [5.775, 4.204, 5.494], [0.482, 7.724, 6.138], [7.397, 4.171, 7.504], [2.606, 3.764, 9.921], [7.14, 10.241, 11.65], [3.919, 7.444, 11.602], [7.29, 3.614, 12.319], [7.151, 4.893, 6.058], [1.87, 5.605, 8.373], [2.647, 4.184, 8.384], [4.549, 8.046, 6.396], [10.038, 4.964, 7.369], [7.081, 2.685, 9.596], [7.327, 5.426, 10.074], [5.827, 5.979, 9.854], [0.224, 9.252, 5.593], [8.052, 7.709, 9.56], [6.677, 8.81, 7.509], [7.94, 9.244, 12.659], [1.114, 0.074, 6.046], [10.056, 5.0, 5.738], [2.691, 8.866, 8.299], [0.391, 0.531, 7.414], [3.037, 6.075, 11.413], [3.469, 4.544, 11.045], [0.072, 7.45, 7.713], [1.223, 1.496, 5.265], [10.028, 5.895, 9.796], [0.566, 9.941, 13.803], [8.544, 4.627, 5.234], [2.406, 9.502, 9.74], [0.797, 4.043, 5.258], [1.129, 1.788, 11.542], [3.434, 2.932, 5.549], [6.841, 9.865, 10.081], [5.918, 7.465, 7.027], [4.088, 4.281, 7.648], [10.306, 6.548, 5.256], [3.308, 8.704, 10.797], [8.363, 1.619, 7.599], [0.286, 5.98, 8.394], [1.524, 2.657, 13.969], [2.669, 10.062, 6.099], [9.009, 6.021, 13.353], [9.507, 0.617, 8.222], [7.537, 9.067, 8.854], [5.611, 6.534, 8.319], [2.092, 7.518, 6.086], [8.942, 9.605, 8.326], [4.738, 3.371, 6.452], [2.339, 0.812, 15.702], [10.066, 1.248, 9.616], [7.131, 2.637, 7.989], [1.788, 3.089, 7.511], [8.815, 6.641, 11.884], [5.706, 2.26, 7.222], [6.842, 6.506, 6.09], [5.438, 1.984, 14.07], [5.406, 7.154, 10.941], [2.216, 2.282, 12.609], [4.962, 1.271, 12.729], [3.213, 3.57, 12.308], [5.36, 2.053, 11.374], [4.912, 4.717, 10.318], [7.805, 1.192, 11.64], [0.886, 9.62, 10.41], [0.958, 0.79, 10.301], [8.583, 6.406, 10.323], [1.808, 2.898, 5.874], [3.081, 8.616, 6.734], [1.824, 7.771, 19.151], [1.988, 8.919, 23.491], [7.235, 0.048, 17.722], [5.488, 8.916, 23.487], [4.187, 8.12, 18.167], [0.132, 6.645, 19.311], [9.039, 7.884, 19.882], [3.738, 2.519, 23.053], [9.009, 2.531, 19.599], [3.828, 1.415, 19.307], [6.981, 8.161, 18.378], [9.461, 2.333, 14.78], [3.741, 3.989, 21.662], [7.24, 3.987, 21.671], [5.528, 4.063, 17.835], [1.996, 6.476, 23.436], [5.476, 2.712, 19.44], [0.237, 3.992, 21.675], [7.237, 2.514, 23.058], [9.012, 9.708, 15.473], [5.519, 0.185, 19.86], [8.987, 6.475, 23.443], [3.613, 6.59, 19.342], [0.242, 1.335, 19.311], [1.95, 8.627, 16.206], [3.964, 0.084, 17.778], [1.996, 5.342, 19.829], [1.991, 3.667, 23.483], [7.242, 1.262, 21.472], [5.609, 9.29, 17.218], [3.746, 6.517, 21.477], [0.23, 1.266, 21.477], [9.576, 7.291, 14.256], [5.49, 5.106, 21.959], [0.235, 9.237, 21.677], [7.241, 6.515, 21.48], [4.037, 7.867, 13.147], [3.736, 9.237, 21.67], [8.986, 3.666, 23.491], [9.011, 3.866, 18.084], [1.998, 4.048, 18.054], [3.739, 7.768, 23.064], [2.329, 9.323, 17.964], [0.238, 7.77, 23.071], [8.988, 5.107, 21.967], [2.062, 0.071, 19.748], [5.489, 1.223, 23.423], [7.238, 7.767, 23.067], [3.737, 1.262, 21.471], [8.945, 0.069, 19.816], [7.24, 9.234, 21.673], [5.489, 6.473, 23.437], [8.816, 9.216, 18.331], [0.236, 2.519, 23.061], [7.273, 2.809, 17.685], [5.489, 10.351, 21.954], [0.24, 6.518, 21.485], [8.986, 8.918, 23.495], [1.986, 10.354, 21.96], [5.485, 3.665, 23.484], [7.368, 6.578, 19.46], [1.682, 3.96, 16.021], [7.319, 5.379, 17.787], [8.949, 5.268, 19.799], [1.986, 1.227, 23.428], [8.986, 10.354, 21.961], [7.156, 1.438, 19.298], [1.991, 5.108, 21.961], [0.217, 10.245, 17.895], [8.984, 1.224, 23.434], [0.234, 5.072, 18.047], [5.502, 5.651, 19.734], [7.252, 3.467, 14.537], [9.717, 7.52, 17.561], [5.503, 3.944, 15.858], [10.093, 4.834, 13.474], [7.588, 5.738, 14.098], [3.501, 2.642, 15.438], [1.931, 2.554, 19.409], [2.753, 9.532, 14.533], [0.054, 3.773, 14.943], [3.745, 2.768, 17.599], [9.503, 9.134, 13.915], [8.301, 6.622, 16.174], [9.126, 4.504, 15.989], [0.005, 2.418, 17.532], [6.581, 7.911, 15.911], [0.177, 0.772, 15.836], [6.01, 8.403, 13.971], [5.677, 10.28, 12.469], [4.867, 9.647, 15.283], [3.325, 1.039, 12.844], [3.689, 5.263, 17.87]]}, "notes_on_the_results": {"known_limit": "Where our DFT code holds a lanthanide's 4f shell in the core, it uses pslibrary's PAW files with an added f projector. That projector was set by agreement with VASP, so a repeat in VASP isn't wholly independent. "}, "run_times": ["melt and quench of 2 cells with the learned potential PET-MAD, 64 runs (165 atoms): 1,990 to 5,839 s each on 4 vCPUs (AMD EPYC, Intel Xeon).", "r²SCAN relaxation in our DFT code, 128 runs (165 atoms): 114 to 1,464 s each on 16 vCPUs (AMD EPYC, Intel Xeon).", "HSE06 single point in our DFT code, 4 runs (165 atoms): 517 to 882 s each on 16 vCPUs (AMD EPYC)."]}